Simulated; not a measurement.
{"formula": "GdFeO4", "space_group": "I4_1/amd", "property": "magnetic ground state among collinear orders", "method": {"name": "r²SCAN+U (U = 2.5 eV on Fe)", "program": "dft", "known_error": "On oxides and halides with a U in our tests, it told rightly whether a magnet has a net moment or is an antiferromagnet in 158 of 184, missed measured ordered moments by 0.3 μB on average, and gave an order to 10 of 11 that really have none. Its competing phases and elements may have used any of our builds. Put on one zero, their energies agreed within 0.13 meV per atom in nine of ten, but about one magnetic run in fifty ended in another state."}, "notes": ["The moments are spins alone, and a site's is that within a sphere whose radius is about 0.4 of its atom's shortest bond.", "In our tests on oxides, the gap in r²SCAN with a U missed measured ones by 0.5 eV on average, and was about as often too wide as too narrow."], "caution": "Some of these results are doubtful; see the notes after them.", "structure": {"origin_choice": 2, "cell": {"a": 7.133, "c": 6.42}, "sites": [["Gd", "4a", 0, 0.75, 0.125], ["Fe", "4b", 0, 0.25, 0.375], ["O", "16h", 0, 0.0753, 0.1917]], "relaxed_in": "r²SCAN+U (U = 2.5 eV on Fe)", "starting_structure": "a guess, made by putting other elements into a structure that a learned potential had relaxed, and scaling its cell"}, "values": {"magnetic_order": "ferromagnetic", "kind_of_order_is_decided_in_this_method": true, "net_moment_μB_per_formula_unit": 10.0, "magnetisation_T": 1.43, "site_moments_μB": {"Gd": 6.88, "Fe": 2.42, "O": 0.04}, "list_of_orders": [{"order": "parallel spins", "energy_meV_per_magnetic_atom": 0}, {"order": "spins opposed in 1/4 of the Fe–Fe pairs at 3.91 Å, 5/12 at 5.98 Å and 1/4 of the Fe–Gd pairs at 3.91 Å", "energy_meV_per_magnetic_atom": 5.4}, {"order": "spins opposed in 3/4 of the Fe–Fe pairs at 3.91 Å, 5/12 at 5.98 Å and 1/4 of the Fe–Gd pairs at 3.91 Å", "energy_meV_per_magnetic_atom": 7.5}, {"order": "Fe opposed to Gd (spins opposed in none of the Fe–Fe pairs at 3.91 Å, none at 5.98 Å and all of the Fe–Gd pairs at 3.91 Å)", "energy_meV_per_magnetic_atom": 12.2}, {"order": "spins opposed in all of the Fe–Fe pairs at 3.91 Å, 1/3 at 5.98 Å and all of the Fe–Gd pairs at 3.91 Å", "energy_meV_per_magnetic_atom": 18.0}]}, "ground_state": {"method": "r²SCAN+U", "program": "dft", "energy_above_hull_meV_per_atom": 201}, "notes_on_the_results": {"notes": ["By their coarse meshes of k-points, the list's energies can be several meV off.", "This is the lowest state found from 18 collinear starts. The list's distances and energies, per Gd or Fe atom, are from rougher runs with fewer k-points, on the structure relaxed from parallel spins. With the two compared states relaxed and with the full k-points, the best other state of short period (spins opposed in 3/4 of the Fe–Fe pairs at 3.91 Å, 5/12 at 5.98 Å and 1/4 of Fe–Gd at 3.91 Å) lies 7.2 meV per Gd or Fe atom higher. An order that turns over less often, as with two layers up and two down, or unevenly, as with one spin in four, lies closer to parallel spins, at +5.1 meV per Gd or Fe atom with the full k-points, but isn't counted as the best other state. The gap depends on the magnetic order: on the k-points of the final runs in r²SCAN+U, an order with opposed spins at +7.2 meV per Gd or Fe atom has a gap about 0.4 eV wider than the given order's. The list leaves out further states, from +9.1 up.", "The electrons with a U may settle in several states, and this is the lowest that a search found in this cell."]}}